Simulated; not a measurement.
{"formula": "ScPdZnGa", "space_group": "F-43m", "property": "orbital make-up of the electronic states", "method": {"name": "r²SCAN, with Löwdin's projections of the states", "program": "our DFT code", "known_error": "In our tests on 61 crystals, our DFT code and VASP agreed within 0.05 eV on a centre and 1 point on a share nine times in ten, but another choice of orbitals often changes a share by 10 to 60% of itself, and typically moves a centre by 0.1 eV, or by 0.3 for an early metal's d and 0.7 for a metal's p."}, "notes": ["Our DFT code projects the states on free atoms' orbitals, made orthogonal by Löwdin's method, and our own script averages over energy, so counts and shares are approximate.", "A shell's centre is the mean energy of the middle 80% of its filled states, over all its element's atoms, and its marks are the means around their 10% and 90% points. Its count includes its share of the bonds, so a formally empty shell has one too.", "In our tests against measurement (in arXiv:1505.05245 and arXiv:2007.11150), r²SCAN put the d states of Zn and Cd 1.6 to 3.2 eV too high.", "Energies are from the Fermi level, and states are counted down to −12 eV, or −17 for Sc 3d, Zn 3d, Ga 4s and Ga 4p. A shell may have gaps between its marks, so its centre is a mean and needn't be a level. Weight in a distant band can pull a mark far out, and the centre too.", "Densities of states are of both spins, and are converged to about 5%, except beside narrow peaks and in dips. Those at the Fermi level are averaged over about 0.1 eV, so beside a steep edge they take in its tail.", "The rest of the states lies in shells that aren't named, such as most elements' outer s, or in no orbital, as between the atoms. Most metals' empty p shells aren't projected on, so their neighbours' counts and shares take in part of that weight.", "The d shell of Sc is wide enough to take in part of the neighbours' states, so its weight in the filled states and at the Fermi level can be too high."], "values": {"filled_shells": {"Sc 3d": {"electrons_per_atom": 2.2, "centre_eV": -2.35, "lower_mark_eV": -6.3, "upper_mark_eV": -0.4}, "Pd 4d": {"electrons_per_atom": 9.3, "centre_eV": -3.56, "lower_mark_eV": -5.1, "upper_mark_eV": -2.1}, "Zn 3d": {"electrons_per_atom": 9.9, "centre_eV": -7.76, "lower_mark_eV": -7.9, "upper_mark_eV": -7.5}, "Ga 4s": {"electrons_per_atom": 1.3, "centre_eV": -6.93, "lower_mark_eV": -8.8, "upper_mark_eV": -2.1}, "Ga 4p": {"electrons_per_atom": 2.7, "centre_eV": -3.17, "lower_mark_eV": -6.4, "upper_mark_eV": -1.0}}, "states_at_the_fermi_level_per_eV_per_atom": 0.31, "mean_states_per_eV_per_atom_in_ranges_from_the_fermi_level": {"−1.5 to 0 eV": 0.41, "−0.3 to 0 eV": 0.29, "0 to 0.3 eV": 0.34, "0 to 1.5 eV": 0.52}, "shares_at_the_fermi_level_percent": {"Sc 3d": 45, "Pd 4d": 22, "Ga 4p": 17, "Ga 4s": 2, "the rest": 13}, "states_at_the_fermi_level_per_eV_per_atom_of_its_element": {"Sc 3d": 0.56, "Pd 4d": 0.27, "Zn 3d": 0.006, "Ga 4s": 0.029, "Ga 4p": 0.21}}, "structure": {"cell": {"a": 6.311}, "sites": [["Sc", "4a", 0, 0, 0], ["Pd", "4b", 0.5, 0.5, 0.5], ["Zn", "4c", 0.25, 0.25, 0.25], ["Ga", "4d", 0.75, 0.75, 0.75]], "relaxed_in": "r²SCAN", "starting_structure": "a calculated one from the Open Quantum Materials Database"}, "ground_state": {"method": "r²SCAN", "program": "our DFT code", "energy_above_hull_meV_per_atom": 79, "magnetic_order": "none"}, "notes_on_the_results": {"notes": ["Within 1.5 eV of the Fermi level the density of states, per eV and atom and averaged over about 0.1 eV, is highest (0.99) at the upper end of that range. Within 1.5 eV of the Fermi level it is lowest (0.28) at −0.55 eV."]}, "run_times": {"this_property": ["Our DFT code, r²SCAN single point with density of states (4 atoms, 10×10×10 k-mesh, 18×18×18 k-mesh for the density of states): 19 s on 4 vCPUs (AMD EPYC)."]}}